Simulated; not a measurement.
{"formula": "Sr2Sn(OH)8", "space_group": "P2_1/c", "property": "dielectric response", "method": {"name": "r²SCAN perturbation theory, at 0 K", "program": "dft"}, "notes": ["Harmonic stretches of bonds to H lie several per cent above the real ones.", "Any group that turns in the real crystal, and would add to the static permittivity, is held here in one orientation.", "The indices and the reflectance, at normal incidence, hold well below the gap and above the vibrations, and the polarisability is by Clausius and Mossotti's relation. A single permittivity is a mean over directions, and the single index and the reflectance follow from the mean electronic permittivity. The principal indices are listed lowest first, and the birefringence is their spread.", "Tensors have x along a and y in the plane of a and b, and a Born tensor is that of the atom at its site's listed position, with a row for each direction of the field. An element's sites are numbered in the structure's order.", "The listed frequencies are harmonic, at Γ and transverse, with each degenerate set given once. Stability away from Γ wasn't calculated.", "The values leave out spin–orbit coupling.", "The remaining notes are on the crystal's structure and ground state.", "The gap in r²SCAN is typically 20 to 30% too narrow, by our tests."], "caution": "The crystal's structure or ground state is in some doubt; see the notes after the results.", "structure": {"cell": {"a": 5.998, "b": 11.065, "c": 6.102, "beta": 112.88}, "sites": [["Sr", "4e", 0.2738, 0.1294, 0.6044], ["Sn", "2a", 0, 0, 0], ["O", "4e", 0.0159, 0.1723, 0.8702], ["O", "4e", 0.1175, 0.5605, 0.2442], ["O", "4e", 0.3524, 0.0268, 0.2402], ["O", "4e", 0.4435, 0.7267, 0.4706], ["H", "4e", 0.144, 0.6997, 0.7365], ["H", "4e", 0.2397, 0.6241, 0.3257], ["H", "4e", 0.3624, 0.7416, 0.0673], ["H", "4e", 0.4231, 0.0858, 0.1686]], "relaxed_in": "r²SCAN", "starting_structure": "a measured one from the Crystallography Open Database"}, "values": {"static_permittivity": 8.47, "electronic_permittivity": 2.78, "ionic_permittivity": 5.7, "refractive_index": 1.67, "principal_refractive_indices": [1.657, 1.665, 1.677], "birefringence": 0.02, "reflectance_below_the_gap": 0.062, "electronic_polarisability_Å3_per_formula_unit": 16.6, "static_permittivity_tensor": [[7.39, 0, 1.03], [0, 8.35, 0], [1.03, 0, 9.68]], "electronic_permittivity_tensor": [[2.78, 0, 0.03], [0, 2.77, 0], [0.03, 0, 2.78]], "born_charges_e": [{"site": "Sr", "mean": 2.44, "tensor": [[2.45, 0.11, 0], [0.14, 2.37, -0.07], [0, -0.04, 2.5]]}, {"site": "Sn", "mean": 3.71, "tensor": [[3.78, -0.02, -0.09], [0, 3.76, 0.03], [-0.05, -0.08, 3.58]]}, {"site": "O1", "mean": -1.52, "tensor": [[-1.4, -0.01, 0.06], [0.03, -1.76, 0.24], [-0.04, 0.23, -1.38]]}, {"site": "O2", "mean": -1.69, "tensor": [[-1.7, -0.25, 0.02], [-0.25, -1.72, -0.06], [0.03, -0.04, -1.63]]}, {"site": "O3", "mean": -1.43, "tensor": [[-1.62, 0.02, -0.22], [0.01, -1.26, -0.11], [-0.25, -0.14, -1.41]]}, {"site": "O4", "mean": -1.58, "tensor": [[-1.56, -0.3, -0.27], [-0.21, -1.57, 0], [-0.18, 0.07, -1.59]]}, {"site": "H1", "mean": 0.49, "tensor": [[0.51, 0.13, 0.17], [0.23, 0.42, 0.21], [0.25, 0.17, 0.55]]}, {"site": "H2", "mean": 0.66, "tensor": [[0.66, 0.49, 0.36], [0.43, 0.89, 0.4], [0.23, 0.27, 0.44]]}, {"site": "H3", "mean": 0.34, "tensor": [[0.29, -0.09, 0.04], [-0.07, 0.3, 0.01], [0.01, 0, 0.45]]}, {"site": "H4", "mean": 0.42, "tensor": [[0.49, 0.13, -0.09], [0.1, 0.46, -0.08], [-0.03, 0, 0.31]]}], "infrared_active_frequencies_cm-1": [67, 75, 106, 107, 113, 117, 139, 153, 155, 166, 169, 170, 199, 228, 229, 246, 249, 260, 264, 265, 276, 289, 313, 325, 352, 362, 375, 460, 468, 494, 499, 511, 525, 527, 530, 585, 586, 656, 712, 836, 842, 898, 900, 963, 980, 1065, 1075, 1243, 1249, 3027, 3052, 3538, 3541, 3658, 3663, 3753, 3768], "permittivity_that_each_adds": [0.11, 0.09, 0.02, 0.3, 0.23, 0.08, 0.33, 0.43, 0.15, 1.15, 0.1, 0.23, 0.0, 0.04, 0.15, 0.0, 0.06, 0.18, 0.26, 0.56, 0.02, 0.17, 0.12, 0.09, 0.04, 0.0, 0.01, 0.2, 0.06, 0.0, 0.08, 0.0, 0.05, 0.0, 0.0, 0.01, 0.15, 0.0, 0.04, 0.02, 0.02, 0.02, 0.02, 0.02, 0.02, 0.0, 0.01, 0.0, 0.01, 0.02, 0.02, 0.0, 0.01, 0.0, 0.0, 0.0, 0.0], "other_optical_frequencies_cm-1": [93, 99, 102, 121, 121, 143, 145, 163, 164, 171, 183, 186, 203, 222, 227, 248, 274, 283, 299, 319, 320, 336, 379, 379, 437, 448, 458, 469, 503, 511, 544, 548, 588, 594, 685, 724, 839, 847, 912, 918, 938, 979, 1068, 1083, 1237, 1242, 3042, 3054, 3542, 3542, 3660, 3660, 3753, 3768], "highest_polar_longitudinal_frequency_cm-1": 3768}, "ground_state": {"method": "r²SCAN", "program": "dft", "energy_above_hull_meV_per_atom": 0, "magnetic_order": "none"}, "notes_on_the_results": {"notes": ["Of the 5.70 that the ions add to the mean permittivity, 1.15 comes from the vibration at 166 cm⁻¹ (kinetic energy 82% O) and 0.56 from that at 265 cm⁻¹ (83% O). The lowest vibration that adds 0.1 or more is at 67 cm⁻¹ (45% Sn, 28% O and 26% Sr), and adds 0.11. The polar vibrations' mean frequency, weighted by what each adds and taken over inverse squares, is 164 cm⁻¹.", "The lowest optical vibration's kinetic energy is 45% Sn, 28% O and 26% Sr, and the highest one's 94% H.", "The structure's symmetry forbids piezoelectricity.", "The remaining notes are on the crystal's structure and ground state.", "Learned potentials relaxed some other structures of this formula and put them higher, and DFT didn't calculate them, so one may still be lower."], "on_the_method": {"known_error": "In our tests against measurements, in r²SCAN, electronic permittivities of main-group and closed-shell compounds were typically 4% too high (65 crystals), and static ones under 20 were 4% off (85, mostly measured at room temperature), but no tested crystal was molecular or hydrogen-bonded."}}, "run_times": {"this_property": ["r²SCAN DFPT Γ-point phonons, permittivity and Born charges with their ground state (38 atoms, 24 k-points, further k-points of its own for the field's response): 2.3 min on 16 vCPUs (Intel Xeon)."]}}